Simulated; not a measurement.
{"property": "segregation of a dopant, solute or vacancy to a planar fault", "host": "Ru", "host_structure": "hcp", "fault": "I1 stacking fault on (0 0 0 1)", "guest": "Ti on a site of Ru", "series": ["Guests on sites of Ru at the I1 stacking fault on (0 0 0 1) in hcp Ru"], "definition": "A segregation energy is that of the cell with the guest at a site, less that with it at the reference, 10.7 Å from the fault's middle. A negative one means that the fault binds the guest.", "method": "r²SCAN, with plane waves and PAW, in a fixed periodic cell of 132 sites, in which the faults lie 23 Å apart and the guest 9.4 Å from its images. The learned potential PET-MAD, which knows no charge, relaxed 15 starts, with the guest or its neighbours pushed off each site. r²SCAN relaxed every atom, from each ideal site, keeping each start's symmetry. The plane waves faded out smoothly about a cutoff of 450 eV, with Gaussian smearing of 0.2 eV, and energies are taken to zero width. It was relaxed on 4×4×1 k-points, and its energy is on 7×7×2. The DFT code's search for lower electronic states ran on each final structure, on the coarser mesh, and included magnetic ones. PBEsol and RPBE repeated the main sites as single points on r²SCAN's structures, at 360 and 360 eV. The structures were scaled by 0.996 for PBEsol and 1.011 for RPBE, which brings the pure host to that functional's own volume. There is no spin–orbit coupling, and no vibration or temperature. Neighbours are listed out to 3.22 Å, or to 1.22 times the nearest one's distance if that is more.", "known_errors": "No segregation energy has been checked directly. The changes that they imply in an intrinsic fault's energy missed their check against four measured alloys of Cu and Ag, with 5 to 10% of solute: all fell, as measured, but the median error was 75% (8 mJ/m²), and the three of Cu fell too far. Wider or longer cells, or denser k-meshes, moved the energies of ten substitutional solutes in nonmagnetic elemental metals by 0.005 eV (5%) on average, and at most by 0.02. Larger cells weren't tried in compounds. A search with three times the starts and no symmetry changed one of 13 cases drawn at random, none of them an interstitial, by over 0.01 eV. That was Ni in TiN, by 0.06, which can leave its site in several directions. A metal's expansion is an estimate, corrected by the finer mesh's stress and a guessed stiffness, and can differ by 0.05 Å from its relaxed structure's.", "segregation_energy_on_the_site_nearest_the_fault's_middle_eV": {"r2SCAN": -0.166, "PBEsol": -0.157, "RPBE": -0.155}, "agreement": "The methods agree on the sign. They span 0.011, or 7% of their mean size.", "sites": [{"height_ang": 0.0, "segregation_energy_eV": {"r2SCAN": -0.166, "PBEsol": -0.157, "RPBE": -0.155}, "r2SCAN": {"without_the_guest": {"stacking": "cubic", "neighbours_ang": "6 Ru at 2.673, 6 Ru at 2.704", "bader_charge_e": -0.01}, "neighbours_ang": "4 Ru at 2.680, 2 Ru at 2.685, 6 Ru at 2.746", "move_off_the_site_ang": 0.0, "bader_charge_e": 1.45, "segregation_on_the_coarser_mesh_eV": -0.177}}, {"height_ang": -2.17, "segregation_energy_eV": {"r2SCAN": -0.103, "PBEsol": -0.095, "RPBE": -0.096}, "r2SCAN": {"without_the_guest": {"stacking": "hexagonal", "neighbours_ang": "3 Ru at 2.622, 3 Ru at 2.673, 6 Ru at 2.704", "bader_charge_e": 0.0}, "neighbours_ang": "3 Ru at 2.661, 3 Ru at 2.703, 6 Ru at 2.715", "move_off_the_site_ang": 0.03, "bader_charge_e": 1.46, "segregation_on_the_coarser_mesh_eV": -0.128}}, {"height_ang": -4.28, "segregation_energy_eV": {"r2SCAN": 0.002}, "r2SCAN": {"without_the_guest": {"stacking": "hexagonal", "neighbours_ang": "3 Ru at 2.622, 3 Ru at 2.643, 6 Ru at 2.704", "bader_charge_e": 0.01}, "neighbours_ang": "3 Ru at 2.623, 3 Ru at 2.683, 6 Ru at 2.715", "move_off_the_site_ang": 0.02, "bader_charge_e": 1.45, "segregation_on_the_coarser_mesh_eV": -0.012}}, {"height_ang": -8.55, "segregation_energy_eV": {"r2SCAN": 0.009}, "r2SCAN": {"without_the_guest": {"stacking": "hexagonal", "neighbours_ang": "3 Ru at 2.641, 3 Ru at 2.649, 6 Ru at 2.704", "bader_charge_e": 0.0}, "neighbours_ang": "3 Ru at 2.663, 3 Ru at 2.666, 6 Ru at 2.718", "move_off_the_site_ang": 0.01, "bader_charge_e": 1.45, "segregation_on_the_coarser_mesh_eV": -0.006}}, {"height_ang": -10.68, "role": "the reference", "stands_at_eV": 0.0, "r2SCAN": {"without_the_guest": {"stacking": "hexagonal", "neighbours_ang": "6 Ru at 2.640, 6 Ru at 2.704", "bader_charge_e": 0.0}, "neighbours_ang": "1 Ru at 2.651, 2 Ru at 2.656, 3 Ru at 2.666, 6 Ru at 2.716", "move_off_the_site_ang": 0.01, "bader_charge_e": 1.45}}], "change_in_the_fault's_energy_for_each_percent_of_those_sites_mJ_per_m2": {"about": "It's an estimate for dilute guests spread at random, with no segregation. One part sums the energies on the 5 atomic planes of Ru nearest the fault, and is uncertain by about 1.1, from the reference alone. The other is from the fault's own stress, as each per cent changes the lattice by +0.045%, taken as alike along all axes.", "r2SCAN": -8.7, "its_parts": {"from_the_sites": -9.3, "from_the_lattice": 0.6}}, "relaxation_volume_at_the_reference_from_the_cell's_pressure_r2SCAN_ang3": 1.8, "clean_fault_r2SCAN": {"energy_mJ_per_m2": 353, "expansion_along_the_normal_ang": 0.04, "volume_for_each_site_ang3": 13.52}, "perfect_crystal_r2SCAN": {"space_group": "P6_3/mmc (194)", "unstrained_cell_to_which_the_indices_refer": {"a_ang": 2.704, "b_ang": 2.704, "c_ang": 4.263, "alpha": 90.0, "beta": 90.0, "gamma": 120.0}, "bulk_modulus_at_fixed_shape_and_sites_GPa": 338}, "structures_r2SCAN": {"about": "The atoms are those nearest the guest, in Å from it, with z along the fault's normal.", "cell_ang": [[8.113, -4.684, 0.0], [0.0, 9.368, 0.0], [-1.352, 0.781, 23.483]], "at_a_height_of_0.0_ang": ["Ti 0.000 0.000 0.000", "Ru 0.004 1.564 -2.176", "Ru 1.353 0.785 2.176", "Ru -1.353 -0.785 -2.176", "Ru -0.004 -1.564 2.176", "Ru -1.360 0.785 2.178", "Ru 1.360 -0.785 -2.178", "Ru 2.745 0.001 0.001", "Ru 1.372 -2.378 0.001", "Ru -2.745 -0.001 -0.001", "Ru -1.372 2.378 -0.001", "Ru 1.374 2.380 0.000", "Ru -1.374 -2.380 0.000", "Ru 2.692 -1.554 2.163", "Ru -2.692 1.554 -2.163", "Ru -0.004 3.117 2.164", "Ru 2.701 1.555 -2.164", "Ru -2.701 -1.555 2.164", "Ru 0.004 -3.117 -2.164", "Ru 0.007 -0.004 -4.267", "Ru -0.007 0.004 4.267", "Ru 1.345 -3.899 2.177", "Ru -1.345 3.899 -2.177", "Ru 1.355 3.900 -2.177", "Ru 2.700 3.123 2.177", "Ru -2.700 -3.123 -2.177", "Ru -1.355 -3.900 2.177", "Ru 2.709 -3.123 -2.176", "Ru 4.059 -0.784 -2.176", "Ru -4.059 0.784 2.176"], "at_the_reference": ["Ti 0.000 0.000 0.000", "Ru -1.353 0.781 2.142", "Ru 1.363 0.782 2.141", "Ru 0.004 -1.572 2.141", "Ru 1.352 0.787 -2.158", "Ru -0.005 -1.564 -2.158", "Ru -1.360 0.785 -2.158", "Ru 1.350 2.357 -0.008", "Ru 2.715 -0.008 -0.008", "Ru -1.366 -2.347 -0.008", "Ru 1.365 -2.348 -0.008", "Ru -2.717 -0.008 -0.009", "Ru -1.351 2.357 -0.009", "Ru -2.695 -1.562 2.117", "Ru 0.005 3.115 2.117", "Ru 2.695 -1.556 -2.133", "Ru 2.706 -1.562 2.117", "Ru -2.703 -1.556 -2.133", "Ru -0.004 3.119 -2.133", "Ru 0.004 -0.003 4.243", "Ru -0.009 0.005 -4.250", "Ru -4.051 0.780 2.124", "Ru -2.701 3.118 2.124", "Ru 2.711 3.118 2.125", "Ru -1.345 -3.907 2.125", "Ru 4.051 0.786 -2.140", "Ru 1.355 -3.907 2.124", "Ru 1.345 -3.901 -2.140", "Ru -2.710 3.124 -2.141", "Ru 4.054 2.341 -0.009"]}, "run_times": ["r²SCAN relaxation of the perfect crystal, in the DFT code (2 atoms): 19 s on 8 vCPUs (AMD EPYC).", "r²SCAN relaxation of a fault, with single points of it and of the perfect crystal, in the DFT code (11 atoms): 214 s on 16 vCPUs (AMD EPYC).", "a search of a guest's sites and forms on the learned potential PET-MAD (132 atoms): 46 s on 16 vCPUs (AMD EPYC).", "r²SCAN runs of the wide cell without a guest, in the DFT code, 2 runs (132 atoms): 170 to 324 s each on 16 vCPUs (AMD EPYC).", "r²SCAN relaxation and single point of a guest at one site, in the DFT code, 5 runs (132 atoms): 1,833 to 2,779 s each on 16 vCPUs (AMD EPYC).", "PBEsol search for the perfect crystal's volume, in the DFT code (2 atoms): 7 s on 8 vCPUs (AMD EPYC).", "PBEsol single points on r²SCAN's structures, in the DFT code, 3 runs (132 atoms): 602 to 659 s each on 16 vCPUs (AMD EPYC, Intel Xeon).", "RPBE search for the perfect crystal's volume, in the DFT code (2 atoms): 9 s on 8 vCPUs (AMD EPYC).", "RPBE single points on r²SCAN's structures, in the DFT code, 3 runs (132 atoms): 463 to 820 s each on 16 vCPUs (AMD EPYC, Intel Xeon)."]}